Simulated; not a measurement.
{"formula": "CrCo5", "space_group": "Amm2", "property": "magnetic moments under pressure", "method": {"name": "r²SCAN, from cells of slightly less and more volume with the shape and atoms relaxed, at 0 K", "program": "dft", "known_error": "In our tests of r²SCAN on three strongly magnetic metals, the net moment's fall with pressure was within 12% of the measured one in two of them, but three times too small in YFe₂, and in 29 crystals whose d ln m/d ln V was 1 or more, another meta-GGA found no magnetic order in half, and typically differed by a factor of two in the rest."}, "notes": ["The remaining notes are on the crystal's structure and ground state.", "r²SCAN puts the magnetic metals Cr, Fe and Co too low in energy beside many of their compounds, so one that has been made can seem unstable, most of all where that element is among its competing phases.", "r²SCAN can give a metal moments that are too large, or that the real one lacks, and can choose the wrong order."], "caution": "Some of these results are doubtful; see the notes after them.", "structure": {"cell": {"a": 3.999, "b": 2.505, "c": 13.004}, "sites": [["Cr", "2a", 0, 0, 0], ["Co", "2a", 0, 0, 0.3311], ["Co", "2a", 0, 0, 0.6688], ["Co", "2b", 0.5, 0, 0.112], ["Co", "2b", 0.5, 0, 0.4409], ["Co", "2b", 0.5, 0, 0.7777]], "relaxed_in": "r²SCAN", "starting_structure": "a calculated one from the Alexandria database"}, "values": {"log_moment_slope_with_log_volume": 1.54, "hydrostatic_bulk_modulus_GPa": 179}, "ground_state": {"method": "r²SCAN", "program": "dft", "energy_above_hull_meV_per_atom": 166, "magnetic_order": "ferrimagnetic"}, "notes_on_the_results": {"notes": ["With 2% less and more volume (steps of 0.02 in ln V), and the shape and atoms relaxed, in the same magnetic order, the pressure changes by +3.92 and −3.23 GPa, which is a bulk modulus of 179 GPa. Each 1% of volume changes a by 0.29%, b by 0.41% and c by 0.30%.", "The integral of the spin density's size, which is 1.94 μB per atom, changes by −2.88% when squeezed and by +3.28% when stretched, so d ln m/d ln V is 1.54. The net moment changes by +0.021 and −0.099 μB per formula unit.", "Its elastic constants didn't settle whether the structure is mechanically stable, and these results are for it with its symmetry kept."]}, "run_times": {"this_property": ["r²SCAN relaxation in a fixed cell, 8 runs (6 atoms, 1,280 k-points, spin-polarised, 3 steps): 27 to 71 s each on 16 vCPUs, summing to 7.1 min."]}}